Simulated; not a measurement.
{"formula": "Sn2S3", "space_group": "P2_1/m", "property": "Seebeck coefficient against doping and temperature", "of": {"carriers": "holes"}, "method": {"name": "Boltzmann equation at a constant relaxation time, on HSE06's bands with spin–orbit coupling, as our own script fitted them to its levels and r²SCAN's", "program": "The DFT code and BoltzTraP2 26.3.1", "known_error": "In our tests on 16 doped crystals with gaps under 1 eV in r²SCAN, it missed 66 measured coefficients by 20 μV/K in the median, and nine in ten by under 70. Our checks add no k-points between the lines that a note describes, so a value can occasionally be off by several times what they show, above all where many bands cross near an edge, as in a supercell."}, "notes": ["Each mass is that of one parabolic band with as many holes and the same conductivity or Seebeck coefficient. Those are of the holes alone, and count the undoped crystal's own among them.", "While one sign of carrier conducts, the coefficient depends on how the relaxation time changes with energy, and not on its length. The second set of values has scattering in proportion to the density of states, which in doped crystals missed measurements by more, nearly always falling short, and sometimes had the wrong sign.", "Doping only moves the Fermi level in the static crystal's bands, which is crude at 10²¹ per cm³. Phonon drag and polarons are left out, and whether the crystal can be so doped or so heated isn't calculated."], "caution": "Some of these results are doubtful; see the notes after them.", "values": {"net_doping_per_cm3": [1e+18, 1e+19, 1e+20, 1e+21], "seebeck_coefficient_microvolt_per_K": {"300 K": [432, 240, 92, 43], "600 K": [548, 353, 179, 85], "900 K": [470, 435, 252, 121]}, "seebeck_coefficient_with_scattering_by_density_of_states_microvolt_per_K": {"300 K": [369, 176, null, -13], "600 K": [463, 266, null, -7], "900 K": [440, 333, 146, 20]}, "seebeck_coefficient_by_axis_microvolt_per_K": {"best conducting": {"300 K": [null, null, null, 11], "600 K": [529, 333, 152, 28], "900 K": [525, 395, 206, 159]}, "second": {"300 K": [450, 259, 117, 58], "600 K": [592, 397, 225, 121], "900 K": [474, 490, 306, 56]}, "third": {"300 K": [406, 213, null, 98], "600 K": [668, 479, 338, 150], "900 K": [122, 567, 388, 182]}}, "conductivity_over_relaxation_time_1e18_per_ohm_m_s": {"300 K": [null, null, 6.0, 27], "600 K": [0.056, 0.55, 4.6, 25], "900 K": [0.048, 0.39, 3.5, 23]}, "conductivity_over_relaxation_time_by_axis_1e18_per_ohm_m_s": {"best conducting": {"300 K": [null, null, 14, 37], "600 K": [0.12, 1.2, 9.7, 32], "900 K": [0.086, 0.75, 6.4, 30]}, "second": {"300 K": [0.045, 0.45, 4.0, 32], "600 K": [0.039, 0.39, 3.7, 31], "900 K": [0.044, 0.35, 3.4, 28]}, "third": {"300 K": [0.0065, 0.06, null, 12], "600 K": [0.0056, 0.055, 0.56, 11], "900 K": [0.014, 0.077, 0.81, 11]}}, "undoped_seebeck_coefficient_microvolt_per_K": {"600 K": null, "900 K": -121}, "undoped_seebeck_coefficient_with_scattering_by_density_of_states_microvolt_per_K": {"600 K": null, "900 K": null}, "undoped_seebeck_coefficient_by_axis_microvolt_per_K": {"best conducting": {"600 K": 440, "900 K": 186}, "second": {"600 K": -258, "900 K": -212}, "third": {"600 K": -847, "900 K": -532}}, "undoped_conductivity_over_relaxation_time_1e18_per_ohm_m_s": {"600 K": 0.00072, "900 K": 0.03}, "undoped_conductivity_over_relaxation_time_by_axis_1e18_per_ohm_m_s": {"best conducting": {"600 K": 0.0011, "900 K": 0.037}, "second": {"600 K": 0.00065, "900 K": 0.031}, "third": {"600 K": 0.00046, "900 K": 0.021}}, "undoped_carriers_of_each_sign_per_cm3": {"600 K": 6300000000000000.0, "900 K": 3.3e+17}, "fermi_level_below_the_valence_band_top_eV": {"300 K": [-0.07, 0.0, 0.1, 0.28], "600 K": [-0.2, -0.08, 0.06, 0.26], "900 K": [-0.37, -0.2, -0.01, 0.23]}, "conductivity_mass_in_electron_masses": {"300 K": [null, null, 0.47, 1.1], "600 K": [0.5, 0.51, 0.61, 1.1], "900 K": [0.72, 0.72, 0.8, 1.2]}, "seebeck_mass_in_electron_masses": {"300 K": [0.62, 0.62, 0.7, 1.4], "600 K": [0.76, 0.77, 0.86, 1.5], "900 K": [0.99, 1.0, 1.1, 1.5]}, "highest_power_factor_over_relaxation_time_1e10_W_per_m_K2_s": {"300 K": null, "600 K": 18, "900 K": 34}, "doping_at_that_power_factor_per_cm3": {"300 K": null, "600 K": 1e+21, "900 K": 1e+21}, "seebeck_coefficient_at_that_power_factor_microvolt_per_K": {"300 K": null, "600 K": 85, "900 K": 121}, "with_a_coefficient_of_at_least_100_microvolt_per_K": {"highest_power_factor_over_relaxation_time_1e10_W_per_m_K2_s": {"600 K": 17}, "doping_at_that_power_factor_per_cm3": {"600 K": 6e+20}, "seebeck_coefficient_at_that_power_factor_microvolt_per_K": {"600 K": 100}}, "gap_of_these_bands_eV": 0.95}, "structure": {"cell": {"a": 7.651, "b": 3.755, "c": 8.511, "beta": 98.19}, "sites": [["Sn", "2e", 0.1163, 0.25, 0.3408], ["Sn", "2e", 0.6715, 0.25, 0.1319], ["S", "2e", 0.1152, 0.25, 0.8987], ["S", "2e", 0.5564, 0.25, 0.8297], ["S", "2e", 0.7972, 0.25, 0.4401]], "relaxed_in": "r²SCAN+rVV10", "starting_structure": "a calculated one from the Alexandria database"}, "ground_state": {"method": "r²SCAN+rVV10", "program": "dft", "energy_above_hull_meV_per_atom": 72, "magnetic_order": "none"}, "notes_on_the_results": {"notes": ["The bands are r²SCAN's, corrected by a fit to HSE06's own levels at 46 k-points. Near the edges the fit misses a point that is left out of it by about 4 meV, on average.", "The bands have a gap of 0.95 eV, against a gap of 0.57 eV in r²SCAN with spin–orbit coupling. HSE06 was made self-consistent on a thin k-mesh, which can widen a narrow gap by about 0.05 eV.", "Within 0.3 eV of their top, the valence bands have maxima at the zone-boundary point k = (0, 0, 0.5) (one valley) and at a point near k = (0.5, 0.1, 0) (2 valleys, 0.29 eV lower). Here k is in the reciprocal axes of the conventional cell. Valleys with a barrier of under 15 meV between them count as one. Where two bands cross, the interpolation can make the crossing look like a valley.", "The sums count the calculated bands' states within 1.2 eV of the band edges, with BoltzTraP2's limit on the Fermi function's argument (fd._FD_XMAX) set to 60. For the second set, our script finds the mean squared velocity at each energy in bins of 0.005 meV, on up to eight randomly shifted k-meshes.", "BoltzTraP2 interpolated the bands from 2,513 k-points that symmetry leaves distinct, and misses further points near the edges by about 1 meV. The crystal's lattice planes lie up to 8.4 Å apart, so each k-point near a band edge was put on a line of 12 across the zone, at right angles to those planes. As a check, the sums were repeated with lines of half as many, and with a Fourier series that is smoother from one line to the next, each time with other random shifts. That changes the given tables of Seebeck coefficients and conductivities by 5% or less, with a coefficient's size taken as at least 86 μV/K and at most 500. Any that it changes by over 5%, or doesn't give, is null, as is an axis's coefficient wherever its conductivity is. So is any mass or power factor that rests on one, or itself changes by over 10%, or whose best doping isn't settled.", "The undoped crystal's own electrons and holes change the coefficient by 10 μV/K or more up to 10¹⁸ per cm³ at 900 K, and the second set's often at heavier doping and lower temperature too. Those values hang on the gap, and on giving electrons and holes the same relaxation time.", "The undoped values hang on the gap, and the coefficient above all on the assumption that electrons and holes have the same relaxation time. At 600 K they hold only for a perfect crystal, since a real one's defects can outnumber so few carriers. At 300 K so few carriers cross the gap that they aren't given.", "The values without an axis are for grains of all orientations side by side. In so low a symmetry the axes are the conductivity's principal ones, which are found anew at each doping and temperature. It can conduct under 5% as well along the third as it does at best, so the coefficient there is of little use, and a few carriers of the other sign can set it.", "The highest power factor is sought among the dopings of 10¹⁷ to 10²¹ per cm³ that give the coefficient the carriers' own sign, and leave the Fermi level within 0.5 eV of the gap. At 600 and 900 K it is still rising at one of those limits. At 600 K its coefficient is under 100 μV/K in size, so the carriers' own conduction of heat would leave a poor thermoelectric.", "The remaining notes are on the crystal's structure and ground state.", "The crystal lies 72 meV per atom above another structure of this formula, a measured one (COD 9011236) in space group Pnma.", "At its size, the gap in r²SCAN+rVV10 is typically 20 to 40% too narrow, by our tests, and can be under half the real one."]}, "run_times": {"this_property": ["r²SCAN single point, 2 runs (10 atoms): 8 s (36 k-points) and 14 s (150 k-points) on 4 vCPUs (AMD EPYC).", "r²SCAN single point with band energies (10 atoms, 96 k-points, bands at 170 k-points): 8 s on 16 vCPUs (AMD EPYC).", "r²SCAN single point with band energies, 2 runs (10 atoms, 96 k-points): 10 s (bands at 31 k-points) and 11 s (bands at 44 k-points) on 4 vCPUs (AMD EPYC).", "r²SCAN+SOC single point with band energies, 8 runs (10 atoms, 80 k-points): from 10 s (bands at 8 k-points) to 32 s (bands at 127 k-points) on 16 vCPUs (AMD EPYC), summing to 3.1 min.", "Gaussian-process model of a hybrid's correction to the bands, 3 runs: 1 to 2 s each on 4 vCPUs (AMD EPYC), summing to 5 s.", "HSE06+SOC single point with band energies, 2 runs (10 atoms, 18 k-points, light settings): 77 s (bands at 17 k-points) and 83 s (bands at 21 k-points) on 16 vCPUs (AMD EPYC).", "r²SCAN+SOC single point with band energies, 12 runs (10 atoms, 80 k-points): from 27 s to 5.5 min (both of those: bands at 156 k-points) on 16 vCPUs (Intel Xeon), summing to 22 min.", "BoltzTraP2, band interpolation and Boltzmann transport (10 atoms, 5 bands, 2,513 irreducible k-points): 2.4 min on 16 vCPUs (AMD EPYC).", "BoltzTraP2, band interpolation and Boltzmann transport, 2 runs (10 atoms, 5 bands): 45 s (2,513 irreducible k-points) and 67 s (1,894 irreducible k-points) on 4 vCPUs (AMD EPYC).", "BoltzTraP2, band interpolation and search for valleys (10 atoms, 5 bands, 644 irreducible k-points): 29 s on 4 vCPUs (AMD EPYC).", "Together these used 8.3 vCPU-hours."]}}